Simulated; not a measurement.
{"material": "amorphous SiO₂/largely crystalline HfO₂ with an oxide layer of 75% Sn and 25% Mg", "family": "dipole layers between amorphous silica and largely crystalline hafnia", "design": {"dopant": "Sn", "codopant": "Mg", "share": 25}, "added_cations_1e14_per_cm2": {"Mg": 1.81, "Sn": 5.44}, "method": "Learned potentials made this structure. NEP89 quenched the two films, and PET-MAD relaxed them, and then, with every mass set to 25 u, melted the middle of the stack at 5000 K, held it at 3200 K for 4.5 ps, cooled it to 1400 K in 9 ps and then to 100 K, and relaxed it. r²SCAN at 500 eV (PAW, Γ point, dipole correction) then relaxed it for up to 12 steps, towards 0.12 eV/Å. Atoms tagged 0 stayed where the potentials put them, and those tagged 2 moved as one body. The undoped stacks' and crystalline oxides' values were calculated beforehand in the DFT code, with the same PAW files. A threshold shift is the vacuum step of a blank, which is the same stack with a layer of HfO₂, less this stack's.", "check_against_measurements": "This method missed its check: for six elements, differences between mean shifts were 0.32 V off, where 0.25 was allowed and predicting no change gives 0.44. That supports a large change's direction, and not its size. The other quantities are unchecked. No measured shift was compared for Sn.", "limits": "There is no silicon channel, gate metal or fixed charge, and the layer was put at the interface by hand. The potentials have no explicit long-range electrostatics. PET-MAD's energies favour large dipoles more than r²SCAN's do, so it probably exaggerates differences between layers. The slab's free faces can set its gap. The melt's height is fixed by an assumed volume for each oxide, which the added thickness mostly repeats.", "note": "This is one small glass. Its step scatters from glass to glass by 0.6 to 1.2 V, depending on the layer, so only the mean of many is a prediction. A state's shares are as the DFT code divides it among the atoms, and another division would give other shares.", "zero_of_the_shifts": "The blank only adds HfO₂ to HfO₂, which should shift nothing, yet its vacuum step lies 0.26 ± 0.05 V from that of the stack with no layer, for an unknown cause. So the zero of these shifts is unsure by about that much, and those from the blank were mostly more negative than the measured ones. This layer's mean shift is negative from the blank and positive from the stack with no layer, so the calculation doesn't show which way it moves a threshold.", "threshold_shift_of_all_cells_V": {"mean": -0.098, "standard_error": 0.077, "cells": 116, "mean_from_the_stack_with_no_layer": 0.179}, "left_out_of_the_mean_because": "the gap was under 0.2 eV", "r2SCAN": {"vacuum_step_hafnia_less_silica_eV": -1.813, "slab_gap_eV": 0.014, "highest_filled_state_shares": {"O": 0.93, "Si": 0.04, "Hf": 0.0, "Sn": 0.03, "Mg": 0.0}, "lowest_empty_state_shares": {"O": 0.57, "Si": 0.01, "Hf": 0.01, "Sn": 0.4, "Mg": 0.0}, "threshold_shift_V": 0.195, "largest_force_left_eV_per_angstrom": 0.901, "dopants": {"Mg": {"effective_coordination_number": 4.17, "oxygen_bond_angstrom": 2.054, "share_of_its_oxygens_on_Si": 0.22, "share_of_its_oxygens_on_Hf": 0.56}, "Sn": {"effective_coordination_number": 5.04, "oxygen_bond_angstrom": 2.056, "share_of_its_oxygens_on_Si": 0.27, "share_of_its_oxygens_on_Hf": 0.73}}, "Si_O_Si_bridges": 41, "oxygens_on_one_Si": 15, "O_O_bonds": 0}, "structure_from_the_learned_potentials": {"cell_angstrom": [10.5, 10.5, 29.0], "elements": "O O O O O O Si Si O Si Si O Si Si O O O Si O O O O O Si O Si O O O O O O Si O O Si Si Si O Si O O O O Si O O O Si O O Si Si Si O Si O O O Si O Si O O O Si O O O Si O O O Hf O Hf O O Hf O O O O O Hf Hf O O O O O O Hf O Hf O O O O Hf O O O O O O Hf Hf Hf Hf O O Hf O O O Hf Hf O O O Hf O O O Hf Hf Hf O Hf O O O Hf Hf O O Hf O O O O O Hf Sn Sn Sn Sn O O O O Mg O O O O O Mg O O Sn Sn O O O", "tags": "0100101101011100000011111000011001011101100101010000111000100011111111112112211222121222121121121111222111121211222221222121222221211211121121111111111111111111111111", "positions_angstrom": [[6.141, 8.973, 7.34], [1.593, 3.894, 13.476], [9.391, 1.949, 9.1], [10.166, 5.298, 6.294], [1.158, 7.762, 9.843], [6.963, 2.756, 8.453], [8.337, 3.206, 9.212], [10.116, 10.145, 12.255], [1.742, 6.793, 5.522], [4.276, 8.925, 10.595], [8.683, 5.002, 6.9], [8.997, 0.224, 11.201], [7.943, 3.989, 12.258], [10.236, 9.46, 19.1], [5.403, 3.307, 6.495], [3.148, 7.397, 7.699], [1.824, 9.548, 8.024], [3.17, 6.574, 6.294], [3.683, 3.306, 8.473], [4.172, 9.455, 9.09], [5.525, 9.477, 11.475], [6.517, 3.702, 13.112], [9.499, 6.654, 10.596], [2.45, 3.025, 9.547], [4.47, 7.286, 10.418], [0.199, 6.823, 6.045], [8.494, 9.266, 6.616], [4.538, 7.1, 5.566], [6.724, 8.22, 5.045], [2.658, 1.526, 10.221], [2.463, 4.04, 10.87], [7.877, 6.436, 6.679], [0.592, 8.653, 8.61], [1.116, 3.24, 8.722], [10.077, 9.801, 9.094], [9.036, 0.417, 9.586], [0.382, 7.281, 11.174], [6.462, 8.807, 12.606], [7.638, 0.006, 8.855], [7.986, 6.801, 11.046], [1.143, 5.398, 18.271], [3.407, 5.007, 6.546], [8.854, 4.558, 8.474], [1.125, 6.101, 11.984], [5.357, 8.448, 5.984], [1.428, 1.822, 15.442], [4.016, 9.436, 6.326], [3.282, 1.331, 12.803], [8.147, 7.855, 5.834], [7.968, 3.675, 6.215], [6.979, 1.038, 6.507], [7.304, 10.127, 7.328], [2.483, 0.644, 11.574], [5.46, 6.071, 9.814], [8.224, 9.885, 16.131], [4.506, 4.257, 7.462], [0.11, 7.644, 7.447], [5.345, 5.358, 8.375], [7.724, 8.181, 11.803], [3.329, 9.028, 7.774], [9.567, 7.525, 5.066], [6.842, 2.643, 6.843], [7.911, 3.474, 10.737], [9.583, 10.273, 13.779], [2.988, 9.589, 11.346], [8.44, 9.421, 14.613], [5.347, 4.952, 10.941], [4.607, 2.094, 18.035], [6.971, 6.694, 9.804], [2.141, 4.852, 12.216], [0.048, 8.586, 12.055], [0.928, 0.554, 12.03], [10.368, 3.568, 23.953], [7.087, 8.909, 17.55], [10.313, 5.325, 20.334], [10.366, 10.258, 22.428], [5.117, 9.14, 22.14], [6.978, 5.298, 20.254], [5.169, 6.493, 19.637], [5.116, 6.418, 21.941], [5.117, 3.888, 22.131], [6.865, 3.569, 23.95], [3.264, 5.216, 20.037], [8.616, 9.143, 22.135], [5.116, 1.143, 19.779], [6.867, 5.007, 22.421], [10.369, 6.374, 23.893], [10.364, 1.125, 23.904], [6.768, 2.471, 19.858], [1.616, 9.138, 22.136], [8.982, 7.612, 17.735], [8.256, 4.674, 15.313], [1.616, 7.666, 23.524], [5.426, 10.136, 18.377], [1.958, 6.175, 16.492], [8.618, 3.893, 22.139], [8.749, 10.005, 18.673], [4.75, 7.518, 17.857], [3.484, 5.422, 12.876], [3.525, 9.071, 18.398], [5.124, 1.167, 21.944], [8.617, 6.421, 21.938], [3.364, 8.814, 23.955], [6.882, 0.09, 20.416], [3.299, 10.422, 20.087], [3.068, 4.565, 16.671], [7.06, 3.795, 18.428], [1.617, 2.419, 23.529], [8.595, 6.618, 19.637], [5.116, 7.667, 23.527], [3.464, 7.735, 20.057], [5.269, 4.82, 18.407], [10.369, 5.005, 22.421], [3.367, 6.372, 23.897], [1.621, 6.415, 21.939], [10.365, 8.816, 23.952], [3.367, 10.252, 22.427], [5.388, 5.616, 12.812], [6.866, 6.375, 23.896], [6.867, 8.816, 23.953], [8.618, 1.173, 21.944], [1.658, 1.373, 19.845], [1.619, 3.886, 22.135], [8.67, 5.104, 18.236], [3.368, 3.566, 23.952], [3.368, 5.004, 22.422], [8.616, 7.671, 23.523], [5.118, 2.421, 23.526], [3.369, 1.124, 23.896], [8.526, 1.24, 19.88], [1.613, 1.166, 21.946], [10.413, 7.975, 19.783], [5.656, 9.3, 16.024], [6.867, 10.258, 22.428], [10.379, 3.854, 18.865], [10.374, 10.498, 20.392], [3.182, 10.302, 16.799], [8.617, 2.42, 23.53], [3.375, 2.466, 20.17], [8.852, 2.574, 18.375], [6.871, 1.126, 23.904], [9.244, 3.545, 12.981], [1.562, 2.773, 18.352], [1.697, 6.664, 19.751], [3.465, 3.713, 18.459], [5.101, 7.41, 15.655], [8.797, 6.471, 16.052], [1.289, 10.324, 16.025], [0.192, 5.736, 15.608], [7.085, 9.766, 13.715], [7.648, 5.655, 12.184], [6.894, 7.713, 19.41], [10.199, 4.13, 14.477], [4.683, 2.418, 15.081], [8.844, 7.843, 14.585], [10.433, 2.474, 20.318], [3.183, 7.257, 15.362], [5.624, 7.587, 13.352], [4.932, 0.766, 16.53], [2.018, 7.689, 17.919], [6.894, 7.072, 16.503], [2.854, 2.505, 14.323], [6.376, 3.721, 15.151], [5.408, 5.428, 14.881], [0.998, 10.195, 18.323], [6.79, 2.742, 16.746]]}, "structure_after_r2SCAN": {"cell_angstrom": [10.5, 10.5, 29.0], "elements": "O O O O O O Si Si O Si Si O Si Si O O O Si O O O O O Si O Si O O O O O O Si O O Si Si Si O Si O O O O Si O O O Si O O Si Si Si O Si O O O Si O Si O O O Si O O O Si O O O Hf O Hf O O Hf O O O O O Hf Hf O O O O O O Hf O Hf O O O O Hf O O O O O O Hf Hf Hf Hf O O Hf O O O Hf Hf O O O Hf O O O Hf Hf Hf O Hf O O O Hf Hf O O Hf O O O O O Hf Sn Sn Sn Sn O O O O Mg O O O O O Mg O O Sn Sn O O O", "tags": "0100101101011100000011111000011001011101100101010000111000100011111111112112211222121222121121121111222111121211222221222121222221211211121121111111111111111111111111", "positions_angstrom": [[6.141, 8.973, 7.34], [1.521, 3.932, 13.443], [9.391, 1.949, 9.1], [10.166, 5.298, 6.294], [1.208, 7.786, 9.839], [6.963, 2.756, 8.453], [8.34, 3.197, 9.188], [10.197, 10.166, 12.206], [1.742, 6.793, 5.522], [4.349, 8.975, 10.606], [8.683, 5.002, 6.9], [9.019, 0.224, 11.21], [7.969, 3.948, 12.212], [10.079, 9.155, 18.687], [5.403, 3.307, 6.495], [3.148, 7.397, 7.699], [1.824, 9.548, 8.024], [3.17, 6.574, 6.294], [3.683, 3.306, 8.473], [4.172, 9.455, 9.09], [5.656, 9.503, 11.422], [6.528, 3.682, 13.03], [9.601, 6.59, 10.606], [2.536, 2.962, 9.605], [4.564, 7.32, 10.452], [0.199, 6.823, 6.045], [8.494, 9.266, 6.616], [4.538, 7.1, 5.566], [6.724, 8.22, 5.045], [2.942, 1.602, 10.432], [2.386, 4.108, 10.802], [7.877, 6.436, 6.679], [0.592, 8.653, 8.61], [1.221, 2.887, 8.719], [10.077, 9.801, 9.094], [9.039, 0.416, 9.585], [0.455, 7.294, 11.17], [6.576, 8.79, 12.532], [7.638, 0.006, 8.855], [8.072, 6.744, 11.001], [1.702, 5.061, 18.151], [3.407, 5.007, 6.546], [8.854, 4.558, 8.474], [1.262, 6.193, 12.028], [5.357, 8.448, 5.984], [1.299, 1.94, 15.375], [4.016, 9.436, 6.326], [3.138, 1.361, 13.106], [8.147, 7.855, 5.834], [7.968, 3.675, 6.215], [6.979, 1.038, 6.507], [7.304, 10.127, 7.328], [2.595, 0.699, 11.738], [5.504, 6.089, 9.792], [8.279, 9.942, 16.044], [4.506, 4.257, 7.462], [0.11, 7.644, 7.447], [5.345, 5.358, 8.375], [7.82, 8.132, 11.746], [3.329, 9.028, 7.774], [9.567, 7.525, 5.066], [6.842, 2.643, 6.843], [7.913, 3.46, 10.702], [9.755, 10.279, 13.793], [3.14, 9.65, 11.471], [8.562, 9.41, 14.564], [5.37, 4.948, 10.898], [4.541, 1.972, 17.795], [7.043, 6.645, 9.774], [2.152, 4.841, 12.205], [0.085, 8.594, 12.041], [0.984, 0.562, 11.91], [10.442, 3.454, 23.721], [7.116, 8.976, 17.461], [10.442, 5.226, 20.061], [10.44, 10.145, 22.195], [5.19, 9.026, 21.908], [7.065, 5.204, 19.996], [5.227, 6.375, 19.457], [5.19, 6.304, 21.709], [5.191, 3.775, 21.899], [6.938, 3.455, 23.718], [3.445, 5.135, 19.978], [8.69, 9.03, 21.902], [5.144, 1.1, 19.563], [6.94, 4.893, 22.189], [10.442, 6.261, 23.66], [10.438, 1.011, 23.672], [6.786, 2.417, 19.58], [1.689, 9.025, 21.904], [9.273, 7.915, 17.726], [8.33, 4.687, 15.229], [1.689, 7.552, 23.292], [5.408, 10.05, 18.199], [2.099, 6.06, 16.292], [8.691, 3.78, 21.906], [8.651, 10.04, 18.526], [4.795, 7.383, 17.659], [3.556, 5.213, 12.919], [3.581, 8.947, 18.17], [5.198, 1.054, 21.711], [8.69, 6.307, 21.706], [3.437, 8.701, 23.723], [6.906, 0.05, 20.198], [3.285, 10.301, 19.8], [2.993, 4.185, 16.137], [7.163, 3.822, 18.257], [1.69, 2.306, 23.297], [8.701, 6.602, 19.546], [5.189, 7.554, 23.295], [3.54, 7.661, 19.838], [5.245, 4.716, 18.166], [10.442, 4.891, 22.189], [3.441, 6.258, 23.664], [1.694, 6.302, 21.706], [10.438, 8.702, 23.719], [3.44, 10.139, 22.194], [5.434, 5.583, 12.747], [6.939, 6.261, 23.663], [6.94, 8.703, 23.721], [8.691, 1.059, 21.711], [1.674, 1.203, 19.644], [1.692, 3.773, 21.902], [8.83, 5.25, 17.964], [3.441, 3.452, 23.72], [3.441, 4.891, 22.19], [8.689, 7.557, 23.291], [5.192, 2.307, 23.293], [3.443, 1.01, 23.664], [8.574, 1.195, 19.679], [1.686, 1.052, 21.714], [10.515, 7.844, 19.716], [5.685, 9.266, 15.88], [6.94, 10.145, 22.196], [10.523, 3.742, 18.657], [10.447, 10.309, 20.042], [3.126, 10.22, 16.562], [8.69, 2.307, 23.298], [3.378, 2.368, 19.968], [8.916, 2.639, 18.22], [6.944, 1.012, 23.672], [9.23, 3.436, 12.961], [1.59, 2.517, 18.088], [1.815, 6.565, 19.598], [3.433, 3.609, 18.256], [5.26, 7.358, 15.521], [8.909, 6.455, 16.059], [1.268, 10.552, 15.923], [0.268, 5.722, 15.61], [7.245, 9.734, 13.63], [7.713, 5.618, 12.152], [6.989, 7.634, 19.229], [10.201, 4.108, 14.403], [4.831, 2.371, 14.96], [9.019, 7.847, 14.602], [10.51, 2.392, 20.102], [3.325, 7.134, 15.234], [5.724, 7.576, 13.295], [4.926, 0.704, 16.253], [2.022, 7.55, 17.73], [7.077, 7.13, 16.476], [2.92, 2.812, 14.525], [6.47, 3.66, 15.049], [5.551, 5.418, 14.845], [0.767, 10.006, 17.841], [6.884, 2.711, 16.647]]}, "run_times": ["melt and quench of 2 cells with the learned potential PET-MAD, 64 runs (166 atoms): 2,126 to 6,181 s each on 4 vCPUs (AMD EPYC, Intel Xeon).", "r²SCAN relaxation, 127 runs (166 atoms): 137 to 1,280 s each on 16 vCPUs (AMD EPYC, Intel Xeon).", "HSE06 single point, 4 runs (166 atoms): 487 to 764 s each on 16 vCPUs (AMD EPYC, Intel Xeon)."]}